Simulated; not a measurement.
{"formula": "ThIr5", "space_group": "P6/mmm", "property": "relaxed structure and formation energy", "method": {"name": "r²SCAN", "program": "our DFT code", "known_error": "On alloys and other crystals with few anions or none in our tests, it missed measured formation enthalpies by 0.05 eV per atom and volumes by 1.5% on average. Its competing phases and elements may have used one too. Put on one zero, their energies agreed within 0.13 meV per atom in nine of ten, but about one magnetic run in fifty ended in another state."}, "notes": ["A learned potential took the relaxation's first steps, and DFT finished it. No distortion of lower symmetry was looked for, except any that an order of spins or orbitals brings, so the crystal may be unstable against one.", "The values with spin–orbit coupling rest on a further run, with no atom moved. All the others leave it out. In our tests on ThN and ThTe, the coupling raised the formation energy by 0.01 eV per atom in our DFT code, but by 0.06 and 0.03 in VASP.", "The hull is built from a list of measured and predicted phases of these elements, in the same method. Most of those were relaxed by a learned potential and then loosely by DFT, which in a few left the potential's cell as it was.", "In our tests the cohesive energies of 22 transition metals missed by 0.4 eV per atom on average, and a compound carries its elements' errors in proportion.", "In our tests the cohesive energies of Th to Cm missed by up to 1 eV per atom.", "The states at the Fermi level are averaged over about 0.1 eV.", "A label such as Ir1 counts that element's sites, in the structure's order.", "The formation energy is relative to fcc Th and fcc Ir.", "Our list of phases has no other structure of this formula, so none was compared.", "Thorium has no stable isotope, so this crystal is radioactive."], "structure": {"cell": {"a": 5.298, "c": 4.349}, "sites": [["Th", "1a", 0, 0, 0], ["Ir", "2c", "1/3", "2/3", 0], ["Ir", "3g", 0.5, 0, 0.5]], "relaxed_in": "r²SCAN", "before_relaxation": {"source": "a measured one from the Crystallography Open Database", "space_group": "P6/mmm", "cell": {"a": 5.332, "c": 4.268}, "sites": [["Th", "1a", 0, 0, 0], ["Ir", "2c", "1/3", "2/3", 0], ["Ir", "3g", 0.5, 0, 0.5]]}}, "values": {"formation_energy_eV_per_atom": -0.46, "energy_above_hull_meV_per_atom": 30, "cohesive_energy_eV_per_atom": 7.39, "band_gap_eV": 0.0, "states_at_fermi_level_per_eV_per_atom": 0.99, "unenhanced_sommerfeld_coefficient_mJ_per_K2_per_mol_of_atoms": 2.34, "density_g_per_cm3": 18.75, "volume_Å3_per_atom": 17.62, "magnetic_order": "none", "formation_energy_with_spin_orbit_eV_per_atom": -0.479, "band_gap_with_spin_orbit_eV": 0.0, "states_at_fermi_level_with_spin_orbit_per_eV_per_atom": 1.12, "dimensions_of_bonding": 3, "is_polar": false, "nearest_neighbours_Å": {"Ir–Ir": 2.65, "Th–Ir": 3.06}, "neighbours": {"Th": "18 Ir (6 at 3.06 and 12 at 3.43 Å)", "Ir1": "9 Ir (6 at 2.66 and 3 at 3.06 Å) and 3 Th at 3.06 Å", "Ir2": "8 Ir (4 at 2.65 and 4 at 2.66 Å) and 4 Th at 3.43 Å [icosahedron]"}, "lowest_mixture_of_other_formulas": [{"formula": "Th2Ir7", "space_group": "P6_3/mmc", "share_of_atoms": 0.75, "formation_energy_eV_per_atom": -0.654, "structure_is_by_analogy": true}, {"formula": "Ir", "share_of_atoms": 0.25}], "energy_above_that_mixture_meV_per_atom": 30}, "measured": ["Measured at an unlisted temperature: a = 5.332 Å and c = 4.268 Å (Kleykamp, Journal of the Less-Common Metals 63, P25, 1979; COD 1522075). The relaxed volume is 0.6% larger.", "Measured: band gap 0 eV (D2_d, a metal, no gap).", "Measured: volume 17.48 Å³/atom (diffraction).", "Measured: volume 17.51 Å³/atom (diffraction)."], "notes_on_the_results": {"notes": ["The relaxed crystal is itself among the listed phases, one from the Materials Project, and the Materials Project or the COD lists a sample in its space group.", "No lower state came from starting with parallel or opposed spins."]}, "run_times": {"relaxation_and_ground_state": ["Our DFT code, r²SCAN single point, 11 runs: from 5 s (6 atoms, 392 k-points, light settings) to 23 s (12 atoms, 196 k-points, spin-polarised, light settings) on 4 vCPUs (AMD EPYC), summing to 2.5 min.", "Our DFT code, r²SCAN relaxation (6 atoms, 441 k-points, 5 steps): 12 s on 4 vCPUs (AMD EPYC).", "Our DFT code, r²SCAN single point with band energies (6 atoms, 576 k-points, bands at 182 k-points): 20 s on 4 vCPUs (AMD EPYC).", "Our DFT code, r²SCAN single point with density of states (6 atoms, 252 k-points, 2,016-point k-mesh for the density of states): 13 s on 4 vCPUs (AMD EPYC).", "Our DFT code, r²SCAN+SOC single point with density of states (6 atoms, 252 k-points, 2,016-point k-mesh for the density of states): 11 s on 16 vCPUs (AMD EPYC).", "Together these used 16 vCPU-minutes."]}}